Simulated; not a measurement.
{"formula": "Na3Mg2MoO6", "space_group": "C2/m", "property": "relaxed structure and formation energy", "method": {"name": "r²SCAN+U (U = 2.7 eV on Mo)", "program": "dft", "known_error": "On oxides and halides with a U in our tests, it missed measured formation enthalpies by 0.03 eV per atom and volumes by 1% on average. Its competing phases and elements may have used any of our builds. Put on one zero, their energies agreed within 0.13 meV per atom in nine of ten, but about one magnetic run in fifty ended in another state."}, "notes": ["A learned potential took the relaxation's first steps, and DFT finished it. No distortion of lower symmetry was looked for, except any that an order of spins or orbitals brings, so the crystal may be unstable against one.", "The hull is built from a list of measured and predicted phases of these elements, in the same method. Most of those were relaxed by a learned potential and then loosely by DFT, which in a few left the potential's cell as it was.", "The energies of the metals with a U, and of O₂, F₂ and Cl₂, each have a shift that is fitted to measured formation enthalpies.", "A label such as Na1 counts that element's sites, in the structure's order.", "The formation energy is relative to bcc Na, hcp Mg, Mo's fitted energy and O₂'s fitted energy.", "Our list of phases has no other structure of this formula, so none was compared.", "Its gap is called direct or indirect in the zone of the magnetic cell, which is twice as large as the crystal's primitive cell and folds its bands.", "The gap in r²SCAN+U may be too narrow, but a U on Mo or W can also open a gap in a crystal that is really a metal.", "r²SCAN+U can choose the wrong magnetic order, or give one to a crystal that really has none.", "A U can give moments to a compound with one d electron that really has none, as it does the metal SrVO₃, and VO₂, whose ions really pair."], "caution": "Some of these results are doubtful; see the notes after them.", "values": {"formation_energy_eV_per_atom": -2.347, "energy_above_hull_meV_per_atom": 12, "band_gap_eV": 1.54, "gap_is_direct": false, "least_direct_gap_eV": 1.55, "density_g_per_cm3": 3.96, "volume_Å3_per_atom": 10.81, "magnetic_order": "antiferromagnetic", "kind_of_order_is_decided_in_this_method": true, "net_moment_μB_per_formula_unit": 0.0, "dimensions_of_bonding": 3, "is_polar": false, "nearest_neighbours_Å": {"Mo–O": 1.93, "Mg–O": 2.09, "Na–O": 2.33}, "neighbours": {"Na1": "6 O (4 at 2.35 and 2 at 2.47 Å) [NaO₆ octahedron, angles 79 to 101°]", "Na2": "6 O (2 at 2.33, 2 at 2.38 and 2 at 2.40 Å) [NaO₆ octahedron, angles 75 to 101°]", "Mg": "6 O (4 at 2.09 and 2 at 2.15 Å) [MgO₆ octahedron, angles 80 to 96°]", "Mo": "6 O (2 at 1.93 and 4 at 2.03 Å) [MoO₆ octahedron, angles 86 to 94°]", "O1": "1 Mo at 1.93 Å, 2 Mg at 2.15 Å and 3 Na (2 at 2.40 and 1 at 2.47 Å)", "O2": "1 Mo at 2.03 Å, 2 Mg at 2.09 Å and 3 Na (1 at 2.33, 1 at 2.35 and 1 at 2.38 Å)"}, "shortest_distances_of_other_pairs_Å": {"Na–Na": 2.99, "Mg–Mg": 3.01, "Mg–Mo": 3.05, "Na–Mg": 3.15, "Na–Mo": 3.19}, "lowest_mixture_of_other_formulas": [{"formula": "Na4MoO5", "space_group": "P-1", "share_of_atoms": 0.556, "formation_energy_eV_per_atom": -2.021}, {"formula": "MgO", "space_group": "Fm-3m", "share_of_atoms": 0.333, "formation_energy_eV_per_atom": -3.047, "structure_is_from": "the Materials Project"}, {"formula": "NaMoO2", "space_group": "R-3m", "share_of_atoms": 0.111, "formation_energy_eV_per_atom": -1.982, "structure_is_from": "the Materials Project"}], "energy_above_that_mixture_meV_per_atom": 12}, "structure": {"cell": {"a": 5.252, "b": 9.266, "c": 5.607, "beta": 108.03}, "sites": [["Na", "2a", 0, 0, 0], ["Na", "4g", 0, 0.3266, 0], ["Mg", "4h", 0, 0.1709, 0.5], ["Mo", "2d", 0, 0.5, 0.5], ["O", "4i", 0.2575, 0, 0.6977], ["O", "8j", 0.2291, 0.3397, 0.7053]], "relaxed_in": "r²SCAN+U (U = 2.7 eV on Mo)", "before_relaxation": {"source": "a calculated one from the Alexandria database", "space_group": "C2/m", "cell": {"a": 5.334, "b": 9.393, "c": 5.703, "beta": 108.01}, "sites": [["Na", "2a", 0, 0, 0], ["Na", "4g", 0, 0.327, 0], ["Mg", "4h", 0, 0.1707, 0.5], ["Mo", "2d", 0, 0.5, 0.5], ["O", "4i", 0.2557, 0, 0.6976], ["O", "8j", 0.229, 0.3397, 0.7049]]}}, "notes_on_the_results": {"notes": ["Through its 6 O, each Na shares edges with 6 Na, 4 Mg and 2 Mo, and corners with 4 Mg and 2 Mo. Through its 6 O, Mg shares edges with 6 Na, 3 Mg and 3 Mo, and corners with 6 Na. Through its 6 O, Mo shares edges with 6 Na and 6 Mg, and corners with 6 Na.", "Occupations of the d shells' natural orbitals, out of 1 for each spin, with U = 2.7 eV on Mo: Mo, majority 0.98, 0.42, 0.39, 0.33 × 2 and minority 0.39, 0.38, 0.28 × 2, 0.23.", "The electrons with a U may settle in several states, and this is the lowest that a search found in this cell."]}, "run_times": {"relaxation_and_ground_state": ["The learned potential PET-MAD, first guess at the structure, which DFT may not use (12 atoms): 12 s on 4 vCPUs (Intel Xeon).", "r²SCAN+U single point, 11 runs: from 7 s (12 atoms, 80 k-points, light settings) to 29 s (24 atoms, 24 k-points, spin-polarised, light settings) on 4 vCPUs (Intel Xeon), summing to 3.1 min.", "r²SCAN+U single point, 5 runs (spin-polarised): from 7 s (24 atoms, 48 k-points, light settings) to 17 s (24 atoms, 144 k-points) on 16 vCPUs, summing to 59 s.", "r²SCAN+U search for the lowest filling of the orbitals, 2 runs (spin-polarised, light settings): 25 s (24 atoms, 12 k-points) and 1.7 min (12 atoms, 3×3×3 k-mesh) on 4 vCPUs (Intel Xeon).", "r²SCAN+U relaxation (12 atoms, 80 k-points, spin-polarised, 11 steps): 19 s on 16 vCPUs (Intel Xeon).", "r²SCAN+U single point with band energies, 2 runs (24 atoms, 144 k-points, spin-polarised): 15 s (bands at 35 k-points) and 33 s (bands at 79 k-points) on 16 vCPUs (Intel Xeon).", "Together these used 55 vCPU-minutes."]}}